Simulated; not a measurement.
{"formula": "K2Zn(H2P2O7)2·2H2O", "space_group": "P-1", "property": "electric field gradients and quadrupole couplings", "method": {"name": "r²SCAN", "program": "dft", "known_error": "In our tests on 74 crystals, 83 quadrupole couplings of various elements lay typically 10% from the measured ones, and within 25% four times in five, though small ones can be far off."}, "notes": ["The gradients are for atoms at rest. Vzz is the tensor's principal value of largest size. A coupling is the size of eQVzz/h, for the isotope's tabulated quadrupole moment Q (Stone, IAEA, INDC(NDS)-0833, 2021). A site's number counts its element's sites in the structure's order.", "Our tests had no ²H. Where water or a CH₃, NH₃ or NH₄ group turns, a measured coupling is an average, and can be far smaller.", "The remaining notes are on the crystal's structure and ground state.", "The gap in r²SCAN is typically 20 to 30% too narrow, by our tests."], "caution": "Some of these results are doubtful; see the notes after them.", "structure": {"cell": {"a": 6.835, "b": 7.364, "c": 7.549, "alpha": 80.39, "beta": 72.46, "gamma": 82.96}, "sites": [["K", "2i", 0.3898, 0.7611, 0.2008], ["Zn", "1a", 0, 0, 0], ["H", "2i", 0.113, 0.3133, 0.7837], ["H", "2i", 0.1278, 0.1747, 0.642], ["H", "2i", 0.2508, 0.4529, 0.0315], ["H", "2i", 0.4477, 0.2259, 0.4266], ["P", "2i", 0.179, 0.2232, 0.2539], ["P", "2i", 0.2502, 0.6873, 0.7409], ["O", "2i", 0.0487, 0.2084, 0.7657], ["O", "2i", 0.0626, 0.7345, 0.6484], ["O", "2i", 0.2079, 0.1046, 0.1027], ["O", "2i", 0.2432, 0.8242, 0.8697], ["O", "2i", 0.2417, 0.488, 0.8317], ["O", "2i", 0.2661, 0.1433, 0.413], ["O", "2i", 0.2671, 0.4153, 0.1639], ["O", "2i", 0.4343, 0.7099, 0.5591]], "relaxed_in": "r²SCAN", "starting_structure": "a measured one from the Crystallography Open Database"}, "values": {"sites": {"K": {"Vzz_1e21_V_per_m2": -1.84, "asymmetry": 0.36, "isotope": "39K", "quadrupole_coupling_size_MHz": 2.68, "highest_NQR_line_MHz": 1.37}, "Zn": {"Vzz_1e21_V_per_m2": -0.65, "asymmetry": 0.72, "Vzz_axis": "at 48° to its shortest bond (to O)", "isotope": "67Zn", "quadrupole_coupling_size_MHz": 1.92, "highest_NQR_line_MHz": 0.532}, "H1": {"Vzz_1e21_V_per_m2": 3.36, "asymmetry": 0.12, "isotope": "2H", "quadrupole_coupling_size_MHz": 0.232, "highest_NQR_line_MHz": 0.181}, "H2": {"Vzz_1e21_V_per_m2": 3.31, "asymmetry": 0.13, "isotope": "2H", "quadrupole_coupling_size_MHz": 0.228, "highest_NQR_line_MHz": 0.179}, "H3": {"Vzz_1e21_V_per_m2": 1.98, "asymmetry": 0.17, "isotope": "2H", "quadrupole_coupling_size_MHz": 0.137, "highest_NQR_line_MHz": 0.108}, "H4": {"Vzz_1e21_V_per_m2": 2.07, "asymmetry": 0.17, "isotope": "2H", "quadrupole_coupling_size_MHz": 0.143, "highest_NQR_line_MHz": 0.113}, "P1": {"Vzz_1e21_V_per_m2": -5.42, "asymmetry": 0.99}, "P2": {"Vzz_1e21_V_per_m2": 5.46, "asymmetry": 0.72}, "O1": {"Vzz_1e21_V_per_m2": -12.9, "asymmetry": 0.75, "isotope": "17O", "quadrupole_coupling_size_MHz": 7.98, "highest_NQR_line_MHz": 2.2}, "O2": {"Vzz_1e21_V_per_m2": 12.7, "asymmetry": 0.52, "isotope": "17O", "quadrupole_coupling_size_MHz": 7.88, "highest_NQR_line_MHz": 2.26}, "O3": {"Vzz_1e21_V_per_m2": 8.46, "asymmetry": 0.32, "isotope": "17O", "quadrupole_coupling_size_MHz": 5.23, "highest_NQR_line_MHz": 1.54}, "O4": {"Vzz_1e21_V_per_m2": 8.57, "asymmetry": 0.49, "isotope": "17O", "quadrupole_coupling_size_MHz": 5.3, "highest_NQR_line_MHz": 1.53}, "O5": {"Vzz_1e21_V_per_m2": 8.16, "asymmetry": 0.32, "isotope": "17O", "quadrupole_coupling_size_MHz": 5.05, "highest_NQR_line_MHz": 1.49}, "O6": {"Vzz_1e21_V_per_m2": 8.25, "asymmetry": 0.18, "isotope": "17O", "quadrupole_coupling_size_MHz": 5.11, "highest_NQR_line_MHz": 1.52}, "O7": {"Vzz_1e21_V_per_m2": 10.7, "asymmetry": 0.81, "isotope": "17O", "quadrupole_coupling_size_MHz": 6.64, "highest_NQR_line_MHz": 1.81}, "O8": {"Vzz_1e21_V_per_m2": 11.2, "asymmetry": 0.86, "isotope": "17O", "quadrupole_coupling_size_MHz": 6.93, "highest_NQR_line_MHz": 1.88}}}, "ground_state": {"method": "r²SCAN", "program": "dft", "energy_above_hull_meV_per_atom": 0, "magnetic_order": "none"}, "notes_on_the_results": {"notes": ["Where the asymmetry is near 1, Vzz's sign and axis say little."]}, "run_times": {"this_property": ["r²SCAN single point with electric field gradients (31 atoms, 120 k-points): 20 s on 16 vCPUs (AMD EPYC)."]}}